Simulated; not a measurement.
{"formula": "Sc4GeAs3", "space_group": "Pm-3m", "property": "electric field gradients and quadrupole couplings", "method": {"name": "r²SCAN", "program": "dft", "known_error": "In our tests on 74 crystals, 83 quadrupole couplings of various elements lay typically 10% from the measured ones, and within 25% four times in five, though small ones can be far off."}, "notes": ["The gradients are for atoms at rest. Vzz is the tensor's principal value of largest size. A coupling is the size of eQVzz/h, for the isotope's tabulated quadrupole moment Q (Stone, IAEA, INDC(NDS)-0833, 2021). A site's number counts its element's sites in the structure's order."], "structure": {"cell": {"a": 5.486}, "sites": [["Sc", "1a", 0, 0, 0], ["Sc", "3c", 0, 0.5, 0.5], ["Ge", "1b", 0.5, 0.5, 0.5], ["As", "3d", 0.5, 0, 0]], "relaxed_in": "r²SCAN", "starting_structure": "a calculated one from the Alexandria database"}, "values": {"sites": {"Sc1": {"Vzz_1e21_V_per_m2": 0.0}, "Sc2": {"Vzz_1e21_V_per_m2": -0.32, "asymmetry": 0.0, "isotope": "45Sc", "quadrupole_coupling_size_MHz": 1.71, "highest_NQR_line_MHz": 0.366}, "Ge": {"Vzz_1e21_V_per_m2": 0.0}, "As": {"Vzz_1e21_V_per_m2": -1.24, "asymmetry": 0.0, "Vzz_axis": "along ⟨100⟩ (towards a neighbouring Sc)", "isotope": "75As", "quadrupole_coupling_size_MHz": 9.36, "highest_NQR_line_MHz": 4.68}}}, "ground_state": {"method": "r²SCAN", "program": "dft", "energy_above_hull_meV_per_atom": 72, "magnetic_order": "none"}, "notes_on_the_results": {"notes": ["Among the atoms of As, Vzz lies along 3 different directions.", "By Löwdin's projections, As's p orbital along the axis of Vzz holds 1.39 electrons, and the two across it 1.37 each on average. These counts move charge from anions to cations, so they compare only between sites with like neighbours, and to about 0.03 electron. In our tests an imbalance of under 0.2 electron followed the gradient poorly.", "At Sc2, a coarser mesh of k-points may change the gradient by up to a quarter, or by 0.04 × 10²¹ V/m² where it is small."]}, "run_times": {"this_property": ["r²SCAN single point with electric field gradients, 2 runs (8 atoms): 12 s (1,024 k-points) and 22 s (2,916 k-points) on 4 vCPUs (AMD EPYC).", "r²SCAN single point (8 atoms, 9×9×9 k-mesh): 12 s on 4 vCPUs (AMD EPYC).", "Together these used 3.1 vCPU-minutes."]}}